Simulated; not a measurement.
{"material": "R-3m Bi(0001) on Pmmn Ag₃Sn(100)", "family": "joints between two conductors", "design": {"substrate": "Ag3Sn", "film": "Bi", "fit": 1}, "method": "One abrupt interface between two stoichiometric slabs in vacuum, at 0 K, with the film strained to the substrate. Each crystal was relaxed beforehand in r²SCAN+rVV10 in VASP. The learned potential PET-MAD ranked its faces and endings, and with D3 chose the arrangement, and but for a ferromagnet set the film's thinning and inner displacements and each slab's far face, which DFT holds as they are. r²SCAN+rVV10 in our DFT code (PAW, 480 eV, dipole correction) relaxed up to 6 Å on each side of the interface, and the same atoms of each slab alone, for up to three pairs of endings. The values are those of the pair with the highest work of separation less what its two cuts cost in the potential.", "check_against_measurements": {"summary": "The works were compared with published values for 30 pairs. The 6 pairs of solid elements, whose values rest on estimated surface energies, were 0.27 J/m² off (root mean square), but the 24 of a metal on a carbide, nitride or boride, mostly measured as liquid drops and then raised by 28% (the median by which the solid metals' calculated surface energies exceed their liquids' measured surface tensions), were 1.3 J/m² too high on average, and their differences hardly beat predicting none (1.15 against 1.26 J/m²). The work functions of 41 faces, nearly all of elements, were 0.31 eV off, and 0.11 eV too low on average. Works between other compounds, and the distance, are unchecked. About a fifth of the library was added after this comparison: most of its magnets, ordered alloys and semimetals, every crystal of over 24 atoms, and those with Pr, Nd or a noble gas.", "properties": {"work of separation": {"bar": "missed, with an error in a change of 1.18 J/m², against a bar of 0.45 and 1.44 for predicting no change", "least_change_taken_as_resolved": "1.45 J/m²"}, "contact potential": {"bar": "missed, with an error in a change of 0.41 eV, against a bar of 0.30 and 0.82 for predicting no change", "least_change_taken_as_resolved": "0.45 eV"}}}, "warnings": ["Nothing tests whether the two crystals would react, or whether this interface could be grown. Other faces, endings or oxygen contents can give very different values."], "substrate": {"formula": "Ag3Sn", "space_group": "Pmmn", "lattice_lengths_A": [4.764, 6.022, 5.165], "face": "(100)", "cells_in_the_ending": 1, "outer_planes_before_relaxing": "Ag₃Sn, Ag₃Sn at 2.4 Å", "bare_work_function_eV": 4.57}, "film": {"formula": "Bi", "space_group": "R-3m", "lattice_lengths_A": [4.524, 4.524, 12.052], "face": "(0001)", "cells_in_the_ending": 1, "outer_planes_before_relaxing": "Bi, Bi at 1.6 Å", "bare_work_function_eV": 4.15}, "fit": "7 cells of Bi(0001) on 4 of Ag₃Sn(100), with [1-540] along [01-2], in 124.4 Å² and 122 atoms; the film is strained by +0.6% and −0.3% in the plane and +0.1% along its normal", "values": {"work_of_separation_J_per_m2": 0.75, "shortest_distance_across_A": 2.88, "contact_potential_eV": -0.42}, "standard_errors": {}, "definitions": {"work_of_separation_J_per_m2": "The energy to part the interface into two relaxed slabs, with the film still strained.", "shortest_distance_across_A": "The shortest distance between an atom of the substrate and one of the film.", "contact_potential_eV": "The film's work function less the substrate's, on the bare faces that join."}, "search": ["the learned potential PET-MAD, with D3's dispersion, relaxed 32 placings, and has a work of separation of 0.82 J/m² for this one", "Ag₃Sn ends, before relaxing and in one cell of its face, in Ag₃Sn, Ag₃Sn at 2.4 Å", "Bi ends, before relaxing and in one cell of its face, in Bi, Bi at 1.6 Å"], "other_endings": [], "bonding": "shortest distance across 2.88 Å (Bi–Ag, the film's atom first); contacts within 1.17 times their covalent radii and 0.7 Å of both atoms' shortest: Bi–Ag 8.0 per nm² at 2.88–3.28 Å, Bi–Sn 1.6 per nm² at 3.29–3.34 Å", "structure": {"cell_A": [[10.33, 6.022, 0.0], [-10.33, 6.022, 0.0], [0.0, 0.0, 35.84]], "symbols": "Ag Ag Ag Sn Ag Ag Ag Sn Ag Ag Ag Sn Ag Ag Ag Sn Ag Ag Ag Sn Ag Ag Ag Sn Ag Ag Ag Sn Ag Ag Ag Sn Ag Ag Ag Sn Ag Ag Ag Sn Ag Ag Ag Sn Ag Ag Ag Sn Ag Ag Ag Sn Ag Ag Ag Sn Ag Ag Ag Sn Ag Ag Ag Sn Ag Ag Ag Sn Ag Ag Ag Sn Ag Ag Ag Sn Ag Ag Ag Sn Bi Bi Bi Bi Bi Bi Bi Bi Bi Bi Bi Bi Bi Bi Bi Bi Bi Bi Bi Bi Bi Bi Bi Bi Bi Bi Bi Bi Bi Bi Bi Bi Bi Bi Bi Bi Bi Bi Bi Bi Bi Bi", "substrate_atoms": 80, "positions_from_the_learned_potential_A": [[-4.26, 9.03, 7.05], [-1.72, 10.56, 7.06], [-1.72, 7.51, 7.06], [-4.27, 6.02, 6.8], [-0.85, 6.02, 9.41], [6.87, 4.56, 9.4], [-3.45, 7.48, 9.4], [-0.89, 9.03, 9.42], [-4.27, 9.03, 11.81], [-1.74, 10.54, 11.81], [-1.74, 7.53, 11.81], [-4.3, 6.02, 11.81], [-0.89, 6.01, 14.2], [6.88, 4.55, 14.19], [-3.43, 7.52, 14.16], [-0.9, 9.04, 14.19], [-4.29, 9.05, 16.5], [-1.73, 10.52, 16.63], [-1.73, 7.53, 16.6], [-4.27, 6.05, 16.6], [0.9, 3.01, 7.05], [3.45, 4.54, 7.06], [-6.88, 7.51, 7.06], [-9.43, 6.02, 6.8], [-6.02, 6.02, 9.41], [1.71, 4.56, 9.4], [1.71, 1.46, 9.4], [4.27, 3.01, 9.42], [0.89, 3.01, 11.81], [3.42, 4.52, 11.81], [-6.91, 7.53, 11.81], [-9.46, 6.02, 11.81], [-6.05, 6.01, 14.2], [1.72, 4.53, 14.2], [1.71, 1.49, 14.2], [4.27, 3.01, 14.2], [0.88, 3.05, 16.61], [3.44, 4.47, 16.63], [-6.87, 7.51, 16.58], [-9.49, 6.02, 16.66], [0.9, 9.03, 7.05], [-6.88, 4.54, 7.06], [3.45, 7.51, 7.06], [0.9, 6.02, 6.8], [4.31, 6.02, 9.41], [1.71, 10.58, 9.4], [1.71, 7.48, 9.4], [4.27, 9.03, 9.42], [0.89, 9.03, 11.81], [-6.91, 4.52, 11.81], [3.42, 7.53, 11.81], [0.87, 6.02, 11.81], [4.27, 6.01, 14.2], [1.7, 10.56, 14.2], [1.73, 7.5, 14.16], [4.27, 9.04, 14.2], [0.85, 8.96, 16.52], [-6.96, 4.52, 16.61], [3.44, 7.58, 16.57], [0.91, 6.02, 16.62], [-4.26, 3.01, 7.05], [-1.72, 4.54, 7.06], [-1.72, 1.49, 7.06], [6.06, 6.02, 6.8], [9.48, 6.02, 9.41], [-3.46, 4.56, 9.4], [6.88, 7.48, 9.4], [-0.89, 3.01, 9.42], [-4.27, 3.01, 11.81], [-1.74, 4.52, 11.81], [-1.74, 1.51, 11.81], [6.03, 6.02, 11.81], [9.44, 6.02, 14.19], [-3.47, 4.52, 14.2], [6.87, 7.51, 14.2], [-0.88, 3.02, 14.21], [-4.3, 2.98, 16.63], [-1.79, 4.49, 16.59], [-1.7, 1.53, 16.54], [6.03, 6.0, 16.67], [-1.4, 8.05, 29.04], [1.07, 7.19, 27.44], [0.59, 9.75, 24.89], [-1.39, 8.02, 23.29], [-7.78, 5.44, 20.91], [0.6, 9.68, 19.32], [3.03, 8.91, 29.04], [5.49, 8.05, 27.44], [-5.32, 4.59, 24.89], [3.04, 8.89, 23.29], [-3.39, 6.26, 20.96], [-5.33, 4.5, 19.28], [1.55, 4.61, 29.04], [4.02, 3.75, 27.44], [3.54, 6.31, 24.89], [1.58, 4.59, 23.3], [5.52, 7.98, 20.97], [3.53, 6.32, 19.31], [-2.87, 3.75, 29.04], [-0.41, 2.89, 27.44], [-0.89, 5.45, 24.89], [-2.85, 3.72, 23.29], [1.07, 7.13, 20.97], [-0.91, 5.41, 19.34], [5.98, 5.47, 29.04], [-1.88, 10.63, 27.44], [7.96, 7.17, 24.89], [6.0, 5.45, 23.29], [-0.34, 2.86, 20.96], [7.99, 7.19, 19.36], [-5.83, 7.19, 29.04], [-3.36, 6.33, 27.44], [-3.84, 8.89, 24.89], [-5.8, 7.18, 23.28], [-1.85, 10.59, 20.91], [-3.79, 8.84, 19.33], [0.08, 0.31, 29.04], [-7.79, 5.47, 27.44], [2.06, 2.01, 24.89], [0.11, 0.29, 23.29], [4.08, 3.74, 20.93], [2.13, 2.03, 19.27]], "relaxed_positions_A": [[-4.26, 9.03, 7.05], [-1.72, 10.56, 7.06], [-1.72, 7.51, 7.06], [-4.27, 6.02, 6.8], [-0.85, 6.02, 9.41], [6.87, 4.56, 9.4], [-3.45, 7.48, 9.4], [-0.89, 9.03, 9.42], [-4.27, 9.03, 11.81], [-1.74, 10.54, 11.81], [-1.74, 7.53, 11.81], [-4.3, 6.02, 11.81], [-0.88, 6.01, 14.2], [6.89, 4.56, 14.18], [-3.43, 7.51, 14.16], [-0.89, 9.04, 14.19], [-4.27, 9.07, 16.51], [-1.73, 10.55, 16.59], [-1.73, 7.52, 16.57], [-4.28, 6.06, 16.6], [0.9, 3.01, 7.05], [3.45, 4.54, 7.06], [-6.88, 7.51, 7.06], [-9.43, 6.02, 6.8], [-6.02, 6.02, 9.41], [1.71, 4.56, 9.4], [1.71, 1.46, 9.4], [4.27, 3.01, 9.42], [0.89, 3.01, 11.81], [3.42, 4.52, 11.81], [-6.91, 7.53, 11.81], [-9.46, 6.02, 11.81], [-6.05, 6.01, 14.18], [1.73, 4.54, 14.18], [1.73, 1.48, 14.2], [4.27, 3.01, 14.19], [0.91, 3.05, 16.59], [3.43, 4.5, 16.6], [-6.85, 7.49, 16.57], [-9.48, 6.02, 16.63], [0.9, 9.03, 7.05], [-6.88, 4.54, 7.06], [3.45, 7.51, 7.06], [0.9, 6.02, 6.8], [4.31, 6.02, 9.41], [1.71, 10.58, 9.4], [1.71, 7.48, 9.4], [4.27, 9.03, 9.42], [0.89, 9.03, 11.81], [-6.91, 4.52, 11.81], [3.42, 7.53, 11.81], [0.87, 6.02, 11.81], [4.28, 6.02, 14.2], [1.71, 10.56, 14.19], [1.74, 7.5, 14.17], [4.28, 9.04, 14.19], [0.88, 8.97, 16.52], [-6.94, 4.53, 16.58], [3.44, 7.58, 16.56], [0.9, 6.02, 16.61], [-4.26, 3.01, 7.05], [-1.72, 4.54, 7.06], [-1.72, 1.49, 7.06], [6.06, 6.02, 6.8], [9.48, 6.02, 9.41], [-3.46, 4.56, 9.4], [6.88, 7.48, 9.4], [-0.89, 3.01, 9.42], [-4.27, 3.01, 11.81], [-1.74, 4.52, 11.81], [-1.74, 1.51, 11.81], [6.03, 6.02, 11.81], [9.45, 6.02, 14.18], [-3.45, 4.53, 14.2], [6.9, 7.5, 14.2], [-0.88, 3.02, 14.2], [-4.26, 2.98, 16.59], [-1.78, 4.5, 16.58], [-1.69, 1.52, 16.55], [6.03, 6.01, 16.64], [-1.41, 8.06, 29.09], [1.05, 7.19, 27.49], [0.57, 9.76, 24.95], [-1.4, 8.03, 23.33], [-7.78, 5.43, 20.88], [0.59, 9.67, 19.33], [3.02, 8.92, 29.09], [5.48, 8.06, 27.49], [-5.33, 4.6, 24.95], [3.02, 8.9, 23.33], [-3.41, 6.25, 20.93], [-5.34, 4.46, 19.27], [1.54, 4.62, 29.09], [4.01, 3.75, 27.49], [3.52, 6.32, 24.95], [1.56, 4.59, 23.34], [5.54, 7.98, 20.99], [3.56, 6.31, 19.33], [-2.89, 3.76, 29.09], [-0.42, 2.89, 27.49], [-0.9, 5.46, 24.95], [-2.86, 3.73, 23.33], [1.08, 7.12, 20.97], [-0.91, 5.4, 19.35], [5.97, 5.48, 29.09], [-1.9, 10.64, 27.49], [7.95, 7.18, 24.95], [5.98, 5.46, 23.34], [-0.31, 2.86, 20.98], [8.02, 7.19, 19.38], [-5.84, 7.2, 29.09], [-3.37, 6.33, 27.49], [-3.85, 8.9, 24.95], [-5.82, 7.18, 23.33], [-1.84, 10.59, 20.93], [-3.79, 8.86, 19.34], [0.07, 0.32, 29.09], [-7.8, 5.47, 27.49], [2.05, 2.01, 24.95], [0.09, 0.29, 23.33], [4.08, 3.73, 20.95], [2.14, 2.05, 19.26]], "largest_force_eV_per_A": 0.021}, "run_times": ["structure search with the learned potential PET-MAD and D3 (122 atoms): 147 s on 16 vCPUs (AMD EPYC).", "r²SCAN+rVV10 relaxation of a slab in our DFT code, 3 runs (42 to 122 atoms): 51 to 190 s each on 16 vCPUs (AMD EPYC, Intel Xeon).", "r²SCAN+rVV10 single point of a slab in our DFT code (122 atoms): 223 s on 60 vCPUs (AMD EPYC).", "r²SCAN+rVV10 single point of a slab in our DFT code, 2 runs (42 to 80 atoms): 42 to 170 s each on 16 vCPUs (AMD EPYC)."]}